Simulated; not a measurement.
{"formula": "CaI2·6H2O", "space_group": "P321", "property": "relaxed structure and formation energy", "method": {"name": "r²SCAN+rVV10", "program": "dft", "known_error": "On molecular and organic crystals with hydrogen in our tests, none with a Hubbard U, it put 14 formation energies 0.1 eV per atom below their measured enthalpies, and made volumes 5% too small, on average. Its competing phases and elements may have used any of our builds. Put on one zero, their energies agreed within 0.13 meV per atom in nine of ten, but about one magnetic run in fifty ended in another state."}, "notes": ["A learned potential took the relaxation's first steps, and DFT finished it. No distortion of lower symmetry was looked for, except any that an order of spins or orbitals brings, so the crystal may be unstable against one.", "The values with spin–orbit coupling rest on a further run, with no atom moved. All the others leave it out.", "The hull is built from a list of measured and predicted phases of these elements, in the same method. Most of those were relaxed by a learned potential and then loosely by DFT, which in a few left the potential's cell as it was.", "The formation energy leaves out zero-point energy, which matters with so much hydrogen.", "A label such as O1 counts that element's sites, in the structure's order.", "The formation energy is relative to fcc Ca, O₂ molecules, H₂ molecules and solid I₂.", "Our list of phases has no other structure of this formula, so none was compared.", "The gap in r²SCAN+rVV10 is typically 20 to 30% too narrow, by our tests."], "structure": {"cell": {"a": 8.418, "c": 4.054}, "sites": [["Ca", "1a", 0, 0, 0], ["O", "3e", 0.2859, 0, 0], ["O", "3f", 0.8067, 0, 0.5], ["H", "6g", 0.092, 0.4023, 0.0955], ["H", "6g", 0.1043, 0.7874, 0.5293], ["I", "2d", "1/3", "2/3", 0.4522]], "relaxed_in": "r²SCAN+rVV10", "before_relaxation": {"source": "a guess, made by putting other elements into another crystal's structure, and relaxing or resizing it with learned potentials", "space_group": "P321", "cell": {"a": 8.466, "c": 4.126}, "sites": [["Ca", "1a", 0, 0, 0], ["O", "3e", 0.2844, 0, 0], ["O", "3f", 0.8086, 0, 0.5], ["H", "6g", 0.0912, 0.4001, 0.0935], ["H", "6g", 0.1034, 0.7891, 0.5271], ["I", "2d", "1/3", "2/3", 0.4522]]}}, "values": {"formation_energy_eV_per_atom": -1.213, "energy_above_hull_meV_per_atom": 0, "cohesive_energy_eV_per_atom": 3.61, "band_gap_eV": 3.68, "gap_is_direct": true, "least_direct_gap_eV": 3.68, "density_g_per_cm3": 2.68, "volume_Å3_per_atom": 11.85, "magnetic_order": "none", "formation_energy_with_spin_orbit_eV_per_atom": -1.211, "band_gap_with_spin_orbit_eV": 3.59, "least_direct_gap_with_spin_orbit_eV": 3.59, "dimensions_of_bonding": 1, "is_polar": false, "nearest_neighbours_Å": {"O–H": 0.97, "Ca–O": 2.41, "H–I": 2.58}, "neighbours": {"Ca": "9 O (3 at 2.41 and 6 at 2.60 Å)", "O1": "2 H at 0.97 Å (105° apart) and 1 Ca at 2.41 Å", "O2": "2 H at 0.98 Å (104° apart) and 2 Ca at 2.60 Å (Ca–O–Ca 102°)", "H1": "1 O at 0.97 Å, facing 1 I at 2.58 Å (O–H···I 168°)", "H2": "1 O at 0.98 Å, facing 1 I at 2.61 Å (O–H···I 162°)", "I": "6 H (3 at 2.58 and 3 at 2.61 Å)"}, "lowest_mixture_of_other_formulas": [{"formula": "CaI2·8H2O", "space_group": "P-1", "share_of_atoms": 0.643, "formation_energy_eV_per_atom": -1.182, "structure_is_from": "the Materials Project"}, {"formula": "CaI2·4H2O", "space_group": "P-1", "share_of_atoms": 0.357, "formation_energy_eV_per_atom": -1.256, "structure_is_by_analogy": true}], "energy_above_that_mixture_meV_per_atom": -5}, "measured": ["Measured: density 2.55 g/cm³ (298 K)."], "notes_on_the_results": {"notes": ["Through its 9 O, Ca shares faces with 2 Ca. That count leaves out I.", "The strongest bonds, judged by their lengths, form chains and single I atoms, and the shortest contact between those is H–I at 2.58 Å. Between atoms other than H it is O–I at 3.54 Å.", "The relaxed crystal is itself among the listed phases, one built by analogy with a form of CaO₆H₁₂Br₂.", "No moments survive from a start with parallel spins.", "The band gap is direct, at Γ."]}, "run_times": {"relaxation_and_ground_state": ["The learned potential PET-MAD, first guess at the structure, which DFT may not use (21 atoms): 13 s on 4 vCPUs (AMD EPYC).", "r²SCAN+rVV10 single point, 2 runs (21 atoms, 36 k-points): 10 s and 20 s (spin-polarised) on 4 vCPUs (Intel Xeon).", "r²SCAN+rVV10 relaxation, 2 runs (21 atoms): 11 s (243 k-points, 2 steps) and 21 s (36 k-points, 7 steps) on 16 vCPUs (Intel Xeon).", "r²SCAN+rVV10 single point with band energies (21 atoms, 45 k-points, bands at 64 k-points): 10 s on 16 vCPUs (Intel Xeon).", "r²SCAN+rVV10 single point with band energies (21 atoms, 45 k-points, bands at 4 k-points): 12 s on 4 vCPUs (Intel Xeon).", "r²SCAN+rVV10+SOC single point with band energies (21 atoms, 36 k-points, bands at 10 k-points): 15 s on 16 vCPUs (Intel Xeon).", "Together these used 19 vCPU-minutes."]}}